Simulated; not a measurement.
{"step": "Al–O + H₂ → Al–H + H–O", "site": "one of the stack's own Al–O bonds", "place": "0.9 Å into the amorphous Al₂O₃ from interface 1, the upper (001) face of Ge under Al₂O₃", "stack": "Al₂O₃ on Ge(001)", "series": ["the reactions of one bond (at Al156–O98, one of the stack's own Al–O bonds) in a stack of Al₂O₃ on Ge(001), by the reagent", "the step X–Y + H₂ → X–H + H–Y (X and Y are the bond's own atoms), at the bonds of one interface in a stack of Al₂O₃ on Ge(001), at interface 1, the upper (001) face of Ge under Al₂O₃"], "model": "The clean cell has 242 atoms and is 11.4 × 11.4 Å in the plane. It repeats 17 Å of Ge and 13 Å of amorphous Al₂O₃, with no vacuum. The cell is a periodic stack of 17 Å of Ge(001), at its own r²SCAN lattice in the plane, and 13 Å of amorphous Al₂O₃, of about 3.1 g/cm³. The channel's two faces have 25 Ge–O and 4 Ge–H bonds, and 2 Ge–Ge between their own atoms. The film has just enough oxygen to close every shell. The learned potentials NEP89 and PET-MAD melted the film and cooled it over about 140 ps, with restraints that kept the faces' chosen bonds, the layers and a small dipole, and kept it from crystallising. It was chosen from several such quenches for a clean gap and a weak field in the channel, in r²SCAN. r²SCAN made and undid 12 defects in it, to let it settle, and relaxed its atoms and its period. A real interface has many local structures, and this is only one model. ", "method": "Plane-wave PAW DFT in our DFT code, with waves that fade out about a cutoff of 510 eV and end at 561, the one k-point (¼, ¼, ¼) and 0.01 eV of Gaussian smearing. A model of springs sketched routes for this step, with its possible partners and the sides from which they meet. A learned potential followed those, and proposed 2 routes. The meta-GGA r²SCAN took a single point at each one's top, and relaxed the ends of each, with all atoms free in a fixed lattice. It ran a climbing-image nudged elastic band of five inner images on 1 of them. The screened hybrid HSE06 then relaxed that route's ends and band again. The values in the double range-separated hybrid HISS are single points on HSE06's structures. The values in r²SCAN+rVV10 and the GGA RPBE are single points on r²SCAN's structures. The periodic images of each stage's fitted dipole are removed by this study's own model of layered dielectrics. Every functional's start, top and end were solved with a search for lower electronic states. This is one step at one site of one model, and another mechanism can be lower. The energies have no vibrations, tunnelling or temperature.", "known_errors": "Against 10 measured activation energies of H₂'s reaction with dangling bonds and of the H's loss, with zero-point terms, HSE06 was 0.35 eV off on average (16% of their size). That missed our marks, but beat predicting no change between like cases. The others' mean misses were: HISS 0.36 eV (17%), r²SCAN 0.39 eV (18%). At the Si and Ge of a channel, its barriers counted from H₂ in the gas were on average 0.33 eV too low (21%), and its energies to free an H atom 0.48 eV too high (18%). Some of the measured barriers count from H₂ dissolved in the oxide, which could move that first error by 0.1 eV (6%) either way. Those are all in Si, SiGe, SiC or SiO₂, and no other material's, passivant's or step's energy was checked. In 162 cases drawn at random, a wider search from another seed found a top over 0.1 eV lower in r²SCAN for 11, by up to 1.05 eV (65% of its barrier). In 124 cases, VASP's r²SCAN barrier on the same structures differed by 0.01 eV on average (0.9%).", "notes": ["In r²SCAN the end lies under 0.03 eV below the top, and so is hardly a minimum."], "conventions": "The reaction energy is the end's less the start's. Each is this route's own local minimum, with the reactants or the products side by side, and their lowest form can lie well under it. Atoms keep their numbers in the clean stack, but for added ones and the site's own H, which follow those, and z runs across the layers. Each near atom is given in one periodic image, so a bond may cross the cell's edge. An IAO charge is an atom's charge in our DFT code's intrinsic atomic orbitals.", "bonds_in_HSE06": {"broken": ["O98–Al156", "O106–Al156", "H243–H244"], "formed": ["O98–H244", "Al156–H243"]}, "barrier_eV": {"HSE06": 2.2, "HISS": 2.24, "r²SCAN": 2.28, "r²SCAN+rVV10": 2.3, "RPBE": 2.35}, "reverse_barrier_eV": {"HSE06": 0.07, "HISS": 0.1, "r²SCAN": 0.02, "r²SCAN+rVV10": 0.02, "RPBE": 0.02}, "reaction_energy_eV": {"HSE06": 2.13, "HISS": 2.14, "r²SCAN": 2.26, "r²SCAN+rVV10": 2.29, "RPBE": 2.34}, "eV over the neutral site alone and H₂ in the gas": {"start": {"HSE06": 0.14, "HISS": 0.1, "r²SCAN": 0.05, "r²SCAN+rVV10": -0.07, "RPBE": 0.38}, "top": {"HSE06": 2.34, "HISS": 2.33, "r²SCAN": 2.33, "r²SCAN+rVV10": 2.23, "RPBE": 2.73}, "end": {"HSE06": 2.27, "HISS": 2.24, "r²SCAN": 2.31, "r²SCAN+rVV10": 2.22, "RPBE": 2.71}}, "agreement_of_the_functionals": {"spread_of_the_barrier": "0.15 eV, or 7% of HSE06's barrier", "all_give_the_reaction_energy_one_sign": true}, "paths": {"HSE06": {"distance_along_it_angstrom": [0.0, 0.27, 1.21, 2.47, 3.2, 4.16, 4.65], "uncorrected_energy_eV": [0.0, 0.01, 0.16, 0.86, 1.53, 2.2, 2.13], "lengths_angstrom": {"O98–Al156": [2.06, 2.05, 2.03, 1.96, 2.37, 2.83, 2.95], "O98–H244": [2.71, 2.7, 2.54, 2.13, 1.82, 1.21, 1.01], "O106–Al156": [1.9, 1.91, 1.95, 2.46, 2.79, 3.13, 3.25], "Al156–H243": [3.23, 3.1, 2.69, 2.18, 1.92, 1.65, 1.59], "H243–H244": [0.74, 0.74, 0.74, 0.75, 0.76, 1.0, 1.35]}}, "r²SCAN": {"distance_along_it_angstrom": [0.0, 0.79, 1.64, 2.33, 3.19, 3.95, 4.29], "uncorrected_energy_eV": [0.0, 0.07, 0.42, 0.93, 1.82, 2.29, 2.27], "lengths_angstrom": {"O98–Al156": [2.06, 2.04, 1.99, 2.01, 2.59, 2.83, 2.92], "O98–H244": [2.7, 2.58, 2.32, 2.05, 1.74, 1.17, 1.04], "O106–Al156": [1.9, 1.93, 2.03, 2.38, 2.8, 3.08, 3.2], "Al156–H243": [3.2, 2.85, 2.41, 2.13, 1.87, 1.64, 1.59], "H243–H244": [0.74, 0.74, 0.74, 0.75, 0.77, 1.04, 1.28]}}}, "hydrogen's_vibrations_in_r²SCAN": {"moving_atoms_with_all_others_held": ["H243", "H244"], "harmonic_modes_per_cm": {"start": [184, 224, 275, 356, 429, 4396], "top": [256, 773, 1148, 1400, 1583, 1801], "end": [755, 841, 1114, 1214, 1844, 2348], "H₂ in the gas": [4437]}, "note": "The top's unstable mode needs atoms that are held here, so it isn't among these, and the top's zero-point term keeps a mode too many.", "zero_point_energy_to_add_eV": {"barrier": {"H": 0.068, "D": 0.048}, "top_over_H₂_in_the_gas": {"H": 0.16, "D": 0.11}, "reverse_barrier": {"H": -0.072, "D": -0.051}, "reaction_energy": {"H": 0.14, "D": 0.099}}}, "rates": {"about": "Estimates as (kT/h) exp(−barrier/kT), with any zero-point term above, and with no entropy or tunnelling. They are for atoms that already lie as at that end, so the supply of a reactant isn't in them. A barrier under 0.15 eV has none, nor has a path with no top between its ends, or an end that is held or that lies over a dip. The isotope ratio is from the harmonic partition functions of the modes above. An error of 0.1 eV is a factor of 18 at 125 °C, and of 6 at 400 °C.", "forward at 125 °C": {"log10_per_second": {"HSE06": -15.8, "HISS": -16.3, "r²SCAN": -16.8, "r²SCAN+rVV10": -17.1, "RPBE": -17.7}, "spread_in_decades": 1.9, "rate_over_that_with_D_for_every_moving_H": 1.1}, "forward at 400 °C": {"log10_per_second": {"HSE06": -3.8, "HISS": -4.1, "r²SCAN": -4.4, "r²SCAN+rVV10": -4.6, "RPBE": -5.0}, "spread_in_decades": 1.2, "rate_over_that_with_D_for_every_moving_H": 1.3}}, "electrons_in_HSE06": {"gap of Ge, eV": 0.67, "start": {"iao_charges": {"H243": 0.0, "H244": 0.02, "O98": -0.78, "Al156": 1.33}}, "top": {"iao_charges": {"H243": -0.16, "H244": 0.27, "O98": -0.76, "Al156": 1.26}}, "end": {"iao_charges": {"H243": -0.24, "H244": 0.36, "O98": -0.73, "Al156": 1.17}}}, "ends_in_HSE06": {"start": [{"atom": "H243", "bonds_angstrom": {"H244": 0.744}}, {"atom": "H244", "bonds_angstrom": {"H243": 0.744}}, {"atom": "O98", "bonds_angstrom": {"Ge95": 1.814, "Ge96": 1.835, "Al156": 2.058}, "bond_angles_degrees": [95.9, 122.3, 138.4]}, {"atom": "Al156", "bonds_angstrom": {"O130": 1.771, "O234": 1.841, "O227": 1.88, "O106": 1.905, "O98": 2.058}}], "end": [{"atom": "H243", "bonds_angstrom": {"Al156": 1.586}}, {"atom": "H244", "bonds_angstrom": {"O98": 1.014}}, {"atom": "O98", "bonds_angstrom": {"H244": 1.014, "Ge96": 1.913, "Ge95": 1.966}, "bond_angles_degrees": [97.7, 116.3, 145.3]}, {"atom": "Al156", "bonds_angstrom": {"H243": 1.586, "O130": 1.738, "O227": 1.783, "O234": 1.811}, "bond_angles_degrees": [86.9, 92.3, 95.4, 117.7, 124.4, 140.1]}]}, "near_atoms_in_HSE06_angstrom": {"start": {"H244": [1.56, -1.19, 0.25], "H243": [1.1, -1.77, 0.32], "O98": [0.04, 0.7, -0.94], "Al156": [-0.78, 0.77, 0.95], "Ge95": [-1.12, -0.52, -1.6], "O106": [-1.59, -0.74, 0.13], "O130": [0.77, 0.99, 1.79], "Ge96": [1.16, 2.01, -1.57], "O234": [-0.9, 2.58, 0.63], "O107": [1.71, 2.92, -0.21], "Al209": [-2.13, -2.37, 0.81], "O227": [-2.32, 1.09, 1.98], "O207": [-0.79, -2.67, 2.14], "Al160": [0.98, 2.78, 1.4], "O131": [-1.0, -3.45, -0.21], "Ge85": [0.07, -2.26, -2.81], "Al169": [-2.6, 2.59, 1.1], "O182": [3.39, -0.38, 1.74], "H102": [3.7, -1.37, -0.58], "Ge88": [2.81, 0.73, -2.9], "O236": [-3.01, -1.81, 2.23], "Ge94": [0.55, -4.12, -1.22], "O202": [-1.73, -0.47, 4.1], "Al153": [-0.34, -4.2, 1.38], "O105": [1.32, -4.29, 0.46], "Al122": [-0.31, 0.38, 4.69], "O134": [2.38, -2.85, 3.07], "Al144": [-2.86, 0.9, 3.67], "Al161": [3.82, -2.01, 2.43], "O119": [-1.14, 1.92, 4.52]}, "top, those over 0.1 Å from the start": {"H244": [0.0, 0.0, 0.0], "H243": [-0.25, -0.45, 0.86], "O98": [0.06, 0.44, -1.12], "Al156": [-0.74, 0.97, 1.54], "Ge95": [-1.37, -0.63, -1.79], "O106": [-2.25, -1.0, -0.36], "O130": [0.87, 1.25, 2.11], "Ge96": [1.12, 1.9, -1.59], "O107": [1.73, 2.75, -0.21], "Al209": [-2.24, -2.41, 0.7], "O227": [-2.42, 1.13, 2.09], "Al160": [1.21, 2.88, 1.46], "Ge85": [-0.01, -2.3, -2.88], "O202": [-1.63, -0.44, 4.02], "Al144": [-2.86, 0.91, 3.79]}, "end, those over 0.1 Å from the start": {"H244": [0.09, 0.11, -0.26], "H243": [-0.42, -0.47, 0.85], "O98": [0.05, 0.45, -1.22], "Al156": [-0.76, 0.89, 1.59], "Ge95": [-1.43, -0.68, -1.84], "O106": [-2.36, -1.08, -0.46], "O130": [0.86, 1.2, 2.13], "O234": [-0.87, 2.5, 0.76], "O107": [1.72, 2.74, -0.21], "Al209": [-2.23, -2.42, 0.7], "O227": [-2.45, 1.15, 2.1], "Al160": [1.12, 2.84, 1.45], "Ge85": [0.0, -2.31, -2.89], "O202": [-1.62, -0.43, 4.0], "Al144": [-2.87, 0.92, 3.8]}}, "run_times": ["r²SCAN relaxation in our DFT code (242 atoms): 102 s on 16 vCPUs (AMD EPYC).", "r²SCAN single point with a search for lower states in our DFT code, 2 runs (242 to 244 atoms): 150 to 249 s each on 16 vCPUs (AMD EPYC).", "sketches of the reaction's routes from a model of springs: 4 s on 2 vCPUs (AMD EPYC).", "searches for saddles and their ends with a learned potential, and not DFT (244 atoms): 33 s on one shared H100.", "r²SCAN single point in our DFT code, 2 runs (244 atoms): 104 to 217 s each on 16 vCPUs (Intel Xeon, Intel Xeon 6975P-C).", "r²SCAN relaxation of a reaction's end in our DFT code, 4 runs (244 atoms): 179 to 311 s each on 16 vCPUs (AMD EPYC, Intel Xeon).", "r²SCAN elastic band in our DFT code (244 atoms): 2,476 s on 32 vCPUs (Intel Xeon).", "r²SCAN single point with a search for lower states in our DFT code, 2 runs (244 atoms): 13 to 14 s each on one H100.", "HSE06 relaxation in our DFT code (242 atoms): 231 s on 32 vCPUs (AMD EPYC).", "HSE06 single point with a search for lower states in our DFT code, 4 runs (242 to 244 atoms): 46 to 51 s each on one H100.", "HSE06 relaxation of a reaction's end in our DFT code, 2 runs (244 atoms): 18 to 19 s each on one H100.", "HSE06 elastic band in our DFT code (244 atoms): 129 s on one H100.", "HISS single point with a search for lower states in our DFT code, 3 runs (244 atoms): 60 to 72 s each on one H100.", "HISS single point with a search for lower states in our DFT code (242 atoms): 83 s on one H200.", "RPBE single point with a search for lower states in our DFT code, 2 runs (244 atoms): 13 to 21 s each on one H100.", "RPBE single point with a search for lower states in our DFT code, 2 runs (242 to 244 atoms): 186 to 232 s each on 16 vCPUs (Intel Xeon).", "r²SCAN+rVV10 single point with a search for lower states in our DFT code, 3 runs (244 atoms): 13 s each on one H100.", "r²SCAN+rVV10 single point with a search for lower states in our DFT code (242 atoms): 265 s on 16 vCPUs (Intel Xeon).", "r²SCAN displacements of hydrogen in our DFT code, 3 runs (244 atoms): 586 to 1,064 s each on 16 vCPUs (AMD EPYC, Intel Xeon, Intel Xeon 6975P-C)."]}